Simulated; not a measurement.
{"formula": "CsBiUO6", "space_group": "Imma", "property": "band gap", "method": {"name": "HSE06, without phonons or spin–orbit coupling, but for the values that name the coupling", "program": "dft", "known_error": "In our three tests on gaps that end in an empty f level, HSE06 without spin–orbit coupling lay 0 to 1.1 eV above the measured optical gap."}, "notes": ["The change that spin–orbit coupling makes to the gap is from HSE06 made self-consistent with it.", "Coordinates of k are in the reciprocal axes of the conventional cell."], "structure": {"cell": {"a": 7.607, "b": 7.987, "c": 11.097}, "sites": [["Cs", "4e", 0, 0.25, 0.615], ["Bi", "4c", 0.25, 0.25, 0.25], ["U", "4a", 0, 0, 0], ["O", "4e", 0, 0.25, 0.3267], ["O", "4e", 0, 0.25, 0.9398], ["O", "16j", 0.1894, 0.0612, 0.1235]], "relaxed_in": "r²SCAN", "starting_structure": "a calculated one from the Alexandria database"}, "values": {"band_gap_eV": 2.29, "gap_type": "direct", "valence_top_at": "zone-boundary point k = (0, 0, 1)", "conduction_bottom_at": "zone-boundary point k = (0, 0, 1)", "least_direct_gap_eV": 2.29, "band_gap_with_spin_orbit_eV": 2.15, "least_direct_gap_with_spin_orbit_eV": 2.15}, "ground_state": {"method": "r²SCAN", "program": "dft", "energy_above_hull_meV_per_atom": 18, "band_gap_eV": 1.41, "band_gap_with_spin_orbit_eV": 1.28, "magnetic_order": "none"}, "run_times": {"this_property": ["HSE06 single point with band energies (18 atoms, 48 k-points, bands at 4 k-points): 3.1 min on 16 vCPUs (Intel Xeon).", "HSE06 single point (18 atoms, 16 k-points): 34 s on 16 vCPUs (Intel Xeon).", "HSE06+SOC single point (18 atoms, 16 k-points): 5.5 min on 16 vCPUs (Intel Xeon).", "Together these used 2.4 vCPU-hours."]}}